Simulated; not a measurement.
{"formula": "BiMnIn2S6", "space_group": "P2_1/m", "property": "magnetic ordering temperature, exchange couplings and magnons", "method": {"name": "r²SCAN linear response, with a classical Monte Carlo", "program": "The DFT code and UppASD 6.0.2"}, "notes": ["The spins are turned slightly, with all the electrons free to relax, and the energy is mapped on E = −Σ J e·e over pairs of unit vectors, so a positive J favours parallel spins.", "The Curie–Weiss temperature is much rougher than an ordering temperature, and can have the wrong sign where couplings compete.", "A coupling's neighbours are the number of such pairs that an atom of its first site has, on average.", "With the same couplings, quantum spins S would have mean-field and Curie–Weiss temperatures (S + 1)/S times as large as these classical ones.", "The values leave out spin–orbit coupling.", "The remaining notes are on the crystal's structure and ground state.", "Without a U, the gap in r²SCAN+rVV10 of a compound with moments on an open d shell can be several times too narrow.", "r²SCAN+rVV10 can choose the wrong magnetic order, or give one to a crystal that really has none."], "caution": "Some of these results are doubtful; see the notes after them.", "structure": {"cell": {"a": 11.212, "b": 3.866, "c": 12.37, "beta": 115.11}, "sites": [["Bi", "2e", 0.0992, 0.25, 0.3932], ["Mn", "2e", 0.608, 0.25, 0.8933], ["In", "2e", 0.2274, 0.25, 0.7696], ["In", "2e", 0.4603, 0.25, 0.3618], ["S", "2e", -0.0011, 0.25, 0.7709], ["S", "2e", 0.2973, 0.25, 0.1325], ["S", "2e", 0.4299, 0.25, 0.7087], ["S", "2e", 0.6534, 0.25, 0.5748], ["S", "2e", 0.6568, 0.25, 0.0903], ["S", "2e", 0.8666, 0.25, 0.4]], "relaxed_in": "r²SCAN+rVV10", "starting_structure": "a calculated one from the Open Quantum Materials Database"}, "values": {"neel_temperature_K": null, "mean_field_temperature_K": 148, "curie_weiss_temperature_K": -145, "model_keeps_the_order": true, "magnon_bandwidth_meV": 23, "fastest_magnon_speed_km_per_s": 14, "mean_spins_with_what_they_induce_μB": {"Mn": 3.78}, "chief_couplings": [{"pair": "Mn–Mn", "distance_Å": 3.87, "neighbours": 2, "spins": "opposed", "J_meV": -17.3}, {"pair": "Mn–Mn", "distance_Å": 4.69, "neighbours": 2, "spins": "half opposed", "J_meV": -2.2}, {"pair": "Mn–Mn", "distance_Å": 7.2, "neighbours": 1, "spins": "opposed", "J_meV": -0.9}, {"pair": "Mn–Mn", "distance_Å": 7.2, "neighbours": 1, "spins": "parallel", "J_meV": -0.6}, {"pair": "Mn–Mn", "distance_Å": 7.73, "neighbours": 2, "spins": "parallel", "J_meV": 1.9}, {"pair": "Mn–Mn", "distance_Å": 8.26, "neighbours": 2, "spins": "half opposed", "J_meV": 0.01}, {"pair": "Mn–Mn", "distance_Å": 10.68, "neighbours": 2, "spins": "half opposed", "J_meV": -0.36}]}, "ground_state": {"method": "r²SCAN+rVV10", "program": "dft", "energy_above_hull_meV_per_atom": 84, "magnetic_order": "antiferromagnetic"}, "notes_on_the_results": {"notes": ["In this calculation it is an insulator.", "All of one atom's couplings add up to: Mn +38.2 meV. In such a sum each counts as positive where it favours this order. The model fades them out between 7 and 14 Å, and each sum is of the faded ones, though the chief couplings are given whole. In the model, parallel spins lie 38 meV per spin above this order, with the structure held.", "This order isn't quite stable in the model, but cooling it in UppASD finds nothing that is lower by a thousandth of its energy. But the DFT code, with all the couplings that its k-mesh gives and none faded out, warned that the order is unstable. So it is doubtful that the order holds, though the model keeps it.", "In a classical Monte Carlo (UppASD) it orders at 3.9 K, against 148 K in mean field. Its couplings of over a twentieth of the strongest join the spins only into chains. The Monte Carlo's figure then rests on what little holds the order together, and on the shape of the sample that was simulated, so it isn't given as a value. Whether and where the real crystal orders would also depend on quantum fluctuations and on the anisotropy, which is left out.", "The magnons are from linear spin-wave theory without anisotropy. The lowest branch's long waves travel at up to 12 km/s. Another branch, with little or no gap, reaches 14 km/s, by the same theory in our own scripts. The second is taken as the magnons' speed.", "The response is on a k-mesh of 45 points, with a smearing of 0.05 eV.", "For Cr, Mn, Fe and Ni, r²SCAN's couplings are usually too strong (judging by Alaei et al., arXiv:2504.15764). Classical spins order too low, which partly hides that in the temperature.", "The remaining notes are on the crystal's structure and ground state.", "The crystal's relaxation moved far from the starting structure.", "The ground state's band edges weren't searched for again with spin–orbit coupling, so its gap with that may be too wide."]}, "run_times": {"this_property": ["r²SCAN single point (40 atoms, 24 k-points, spin-polarised, light settings): 28 s on 16 vCPUs (AMD EPYC).", "r²SCAN single point with exchange couplings (40 atoms, 45 k-points, spin-polarised): 20 min on 16 vCPUs (Intel Xeon).", "UppASD, classical Heisenberg Monte Carlo temperature scan with the model's ground state and spin waves (4 spins and 100 couplings per cell, supercells of some thousands of spins): 2.8 min on 2 vCPUs (AMD EPYC).", "Together these used 5.5 vCPU-hours."]}}